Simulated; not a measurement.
{"formula": "La7BiBr12", "space_group": "R-3m", "property": "electric field gradients and quadrupole couplings", "method": {"name": "r²SCAN+rVV10", "program": "dft", "known_error": "In our tests on 74 crystals, 83 quadrupole couplings of various elements lay typically 10% from the measured ones, and within 25% four times in five, though small ones can be far off."}, "notes": ["The gradients are for atoms at rest. Vzz is the tensor's principal value of largest size. A coupling is the size of eQVzz/h, for the isotope's tabulated quadrupole moment Q (Stone, IAEA, INDC(NDS)-0833, 2021, and for Bi arXiv:2503.19488). A site's number counts its element's sites in the structure's order. The gradients are calculated with harder PAW data than usual, which can change the gradients at elements other than Bi by about a tenth.", "Spin–orbit coupling is left out, which can move the gradients at and beside Bi. In our tests it moved some heavy elements' by next to nothing, and Bi's in Bi₂Se₃ by over half."], "values": {"sites": {"La1": {"Vzz_1e21_V_per_m2": 11.0, "asymmetry": 0.0, "isotope": "139La", "quadrupole_coupling_size_MHz": 54.8, "highest_NQR_line_MHz": 11.8}, "La2": {"Vzz_1e21_V_per_m2": 7.0, "asymmetry": 0.13, "isotope": "139La", "quadrupole_coupling_size_MHz": 34.9, "highest_NQR_line_MHz": 7.46}, "Bi": {"Vzz_1e21_V_per_m2": 36.0, "asymmetry": 0.0, "Vzz_axis": "along c", "isotope": "209Bi", "quadrupole_coupling_size_MHz": 368, "highest_NQR_line_MHz": 61.3}, "Br1": {"Vzz_1e21_V_per_m2": 13.0, "asymmetry": 0.4, "isotope": "79Br", "quadrupole_coupling_size_MHz": 96.8, "highest_NQR_line_MHz": 49.6}, "Br2": {"Vzz_1e21_V_per_m2": 3.66, "asymmetry": 0.68, "isotope": "79Br", "quadrupole_coupling_size_MHz": 27.3, "highest_NQR_line_MHz": 14.7}}}, "structure": {"cell": {"a": 15.663, "c": 8.506}, "sites": [["La", "3a", 0, 0, 0], ["La", "18h", 0.1036, 0.8964, 0.2545], ["Bi", "3b", 0, 0, 0.5], ["Br", "18g", 0.2652, 0, 0.5], ["Br", "18h", 0.1072, 0.8928, 0.8823]], "relaxed_in": "r²SCAN+rVV10", "starting_structure": "a guess, made by putting other elements into a known structure and scaling its cell"}, "ground_state": {"method": "r²SCAN+rVV10", "program": "dft", "energy_above_hull_meV_per_atom": 75, "magnetic_order": "none"}, "notes_on_the_results": {"notes": ["By Löwdin's projections, Bi's p orbital along the axis of Vzz holds 1.20 electrons, and the two across it 1.35 each on average. These counts move charge from anions to cations, so they compare only between sites with like neighbours, and to about 0.03 electron. In our tests an imbalance of under 0.2 electron followed the gradient poorly.", "At La1, La2, Br1 and Br2, a coarser mesh of k-points may change the gradient by up to a quarter, or by 0.04 × 10²¹ V/m² where it is small.", "The remaining notes are on the crystal's structure and ground state.", "The crystal's relaxation began in space group R-3 with 20 atoms in the primitive cell, and ended within 0.03 Å of the higher symmetry of space group R-3m."]}, "run_times": {"this_property": ["r²SCAN+rVV10 single point with electric field gradients, 2 runs (20 atoms, 800 eV cutoff): 2.5 min (175 k-points) and 4.2 min (392 k-points) on 16 vCPUs (Intel Xeon).", "r²SCAN+rVV10 single point (20 atoms, 175 k-points): 50 s on 16 vCPUs (Intel Xeon).", "Together these used 2.0 vCPU-hours."]}}